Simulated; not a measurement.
{"formula": "CaS", "space_group": "Fm-3m", "property": "point defect", "of": {"defect": "Li on Ca's site"}, "method": {"name": "r²SCAN supercell at one k-point, searched from several starting structures in PBEsol, corrected for its size, and set against HSE06's band edges", "program": "VASP 6.6.1, with our DFT code for the band edges and the permittivity, and pydefect 0.10.1 for the correction", "known_error": "Twenty-four acceptors' levels were 0.26 eV from measured ones on average, and mostly too deep, and localised holes were up to 0.8 eV too deep; formation energies were 0.5 eV off for Schottky and Frenkel pairs, nearly all in halides, and a like calculation of neutral oxygen vacancies was 0.8 eV off."}, "notes": ["Charges from +1 to −1 were calculated, in a supercell of 54 atoms whose images lie 12.1 Å apart. There, at one mean-value k-point, away from Γ, VASP relaxed ten defect structures with PBEsol, and then, with r²SCAN, the best at each charge that the defect held. A relaxation stops, often at its first step in the second functional, once it is predicted to gain under 4 meV more in the first or 8 meV in the second, and that gain is counted. One that runs out of steps may have up to 50 meV left. The size correction (after Kumagai and Oba) uses a static permittivity of 10.8.", "The remaining notes are on the crystal's structure and ground state.", "The gap in r²SCAN is typically 20 to 30% too narrow, by our tests."], "caution": "Some of these results are doubtful; see the notes after them.", "structure": {"cell": {"a": 5.696}, "sites": [["Ca", "4a", 0, 0, 0], ["S", "4b", 0.5, 0.5, 0.5]], "relaxed_in": "r²SCAN", "starting_structure": "a measured one from the Crystallography Open Database"}, "values": {"host_band_gap_eV": 3.42, "stable_charges": [0, -1], "further_charges_may_be_stable": true, "transition_levels": [{"charges": "0/-1", "above_valence_band_eV": 0.47, "below_conduction_band_eV": 2.95, "kind": "hole localised at the defect"}], "formation_energy_with_fermi_level_at_valence_band_top_eV": {"+1": 1.53, "0": 1.42, "-1": 1.88}, "formation_energy_with_fermi_level_in_mid_gap_eV": 0.18, "growth_for_these_energies": {"favours_the_defect": "most", "chemical_potentials_from_elements_at_0_K_eV": {"Li": -2.27, "Ca": -4.92}, "in_equilibrium_with": ["elemental S", "solid Li₂S from the Materials Project"]}, "unpaired_electrons": {"0": 1, "-1": 0}, "capture_of_a_carrier": {"charge_before": 0, "captures": "electron", "zero_phonon_line_eV": 2.95, "relaxation_energy_eV": 0.46, "mean_phonon_energy_meV": 33, "huang_rhys_factor": 13.8, "classical_barrier_to_nonradiative_capture_eV": 3.34, "emission_peak_if_radiative_eV": 2.49, "emission_width_at_300_K_eV": 0.39}}, "ground_state": {"method": "r²SCAN", "program": "our DFT code", "energy_above_hull_meV_per_atom": 0, "magnetic_order": "none"}, "notes_on_the_results": {"notes": ["Aligned by the mean electrostatic potential, HSE06's valence-band top lies 0.39 eV below r²SCAN's, and its conduction-band bottom 0.22 eV above r²SCAN's, whose gap is 2.81 eV with the supercell's settings. Unless it is said below, a deep level stays put while those edges move, so its depth changes by that edge's shift.", "At the level (0/−1) the hole is localised on a single S (one with 5 Ca and 1 Li neighbours). Its energy is taken from the orbital that it empties, in the distorted cell with that orbital filled, since r²SCAN would spread it out, and moves with the valence-band top from r²SCAN to HSE06. It isn't known whether the defect can turn positive, since no starting structure put a second hole into the first one's distortion.", "At a charge of −1, it has 6 S at 2.84 to 2.90 Å, where Ca had 6 S at 2.85 Å. At a charge of 0 the defect has the localised hole. 55% of its orbital is on one S. The S's 5 bonds to Ca, of 2.82 Å, lengthen by between 0.06 and 0.12 Å, and its bond to Li, of 2.84 Å, lengthens by 0.37 Å.", "At a charge of +1 it or the atoms near it can rearrange, but the best such structure that was found misses being stable by 0.11 eV where it comes nearest: it has 6 S at 2.50 to 3.01 Å, where Ca had 6 S at 2.85 Å, and lies 0.5 Å off the site, and 2 S atoms have moved 1.0 Å towards the defect's site, and two S have formed a bond of 2.13 Å.", "At a charge of 0 the defect can capture an electron from the conduction-band bottom, which frees 2.95 eV. The atoms then move, by 1.6 amu^½ Å in mass-weighted distance, and give 0.46 eV to phonons, so the emission peaks at 2.49 eV. Of that relaxation, 0.22 eV is the correction for the cell's size, mostly for the ions' polarisation beyond it. The motion and its forces are only those within the cell. By the forces that set off that motion, the phonons' mean energy is 33 meV, and so the Huang–Rhys factor is 14. That makes the band 0.29 eV wide at half its height in the cold, and 0.39 eV at 300 K. The two states' parabolas cross 3.3 eV up, which is the classical barrier to capture without light. Any error in HSE06's gap passes into these energies. Stiff modes rule the phonons' mean energy, so the Huang–Rhys factor is a lower bound. In our tests in GaN, this method's emission peaks were 0.15 to 0.9 eV too low.", "With the Fermi level less than 1.53 eV below the conduction-band bottom its energy is below zero, so it would form until it had pushed the Fermi level back.", "Only the nearest neighbours are listed, so longer bonds may be left out. HSE06 often makes so wide a gap too narrow, by a few tenths of an eV or, in the widest, by over 2 eV, so levels may lie further from one edge or both than is given, and one just inside the true gap may be missed. The edges' error also passes into the formation energies of charged states, and of those with a shallow or localised carrier."]}, "run_times": {"this_property": ["Our DFT code, r²SCAN single point (2 atoms, 6×6×6 k-mesh): 4 s on 4 vCPUs (AMD EPYC).", "Our DFT code, HSE06 single point (2 atoms, 6×6×6 k-mesh): 4 s on 16 vCPUs (AMD EPYC).", "Our DFT code, r²SCAN single point with band energies (2 atoms, 7×7×7 k-mesh, bands at 4 k-points): 4 s on 4 vCPUs (AMD EPYC).", "Our DFT code, r²SCAN DFPT Γ-point phonons, permittivity and Born charges with their ground state (2 atoms, 6×6×6 k-mesh, further k-points of its own for the field's response): 8 s on 4 vCPUs (AMD EPYC).", "pydefect, finite-size charge corrections, 15 runs: 1 to 3 s each on 4 vCPUs, summing to 30 s.", "Its runs, timed or not, include those on the perfect crystal, and any on an element, but not those behind its hull of competing phases."]}}